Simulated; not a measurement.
{"formula": "Y8GaTe4S3", "space_group": "R-3m", "property": "electric field gradients and quadrupole couplings", "method": {"name": "r²SCAN+rVV10", "program": "dft", "known_error": "In our tests on 74 crystals, 83 quadrupole couplings of various elements lay typically 10% from the measured ones, and within 25% four times in five, though small ones can be far off."}, "notes": ["The gradients are for atoms at rest. Vzz is the tensor's principal value of largest size. A coupling is the size of eQVzz/h, for the isotope's tabulated quadrupole moment Q (Stone, IAEA, INDC(NDS)-0833, 2021). A site's number counts its element's sites in the structure's order.", "Spin–orbit coupling is left out, which can move the gradients at and beside Te. In our tests it moved some heavy elements' by next to nothing, and Bi's in Bi₂Se₃ by over half."], "caution": "Some of these results are doubtful; see the notes after them.", "structure": {"cell": {"a": 8.205, "c": 20.969}, "sites": [["Y", "6c", 0, 0, 0.2649], ["Y", "18h", 0.1669, 0.8331, 0.5955], ["Ga", "3a", 0, 0, 0], ["Te", "3b", 0, 0, 0.5], ["Te", "9d", 0.5, 0, 0.5], ["S", "9e", 0.5, 0, 0]], "relaxed_in": "r²SCAN+rVV10", "starting_structure": "a calculated one from the Alexandria database"}, "values": {"sites": {"Y1": {"Vzz_1e21_V_per_m2": 0.04, "asymmetry": 0.0}, "Y2": {"Vzz_1e21_V_per_m2": -4.43, "asymmetry": 0.13}, "Ga": {"Vzz_1e21_V_per_m2": -0.12, "asymmetry": 0.0, "Vzz_axis": "along c", "isotope": "69Ga", "quadrupole_coupling_size_MHz": 0.479, "highest_NQR_line_MHz": 0.239}, "Te1": {"Vzz_1e21_V_per_m2": 8.01, "asymmetry": 0.0}, "Te2": {"Vzz_1e21_V_per_m2": 6.98, "asymmetry": 0.22}, "S": {"Vzz_1e21_V_per_m2": 0.92, "asymmetry": 0.67, "isotope": "33S", "quadrupole_coupling_size_MHz": 1.54, "highest_NQR_line_MHz": 0.827}}}, "ground_state": {"method": "r²SCAN+rVV10", "program": "dft", "energy_above_hull_meV_per_atom": 23, "magnetic_order": "none"}, "notes_on_the_results": {"notes": ["At Ga, a coarser mesh of k-points changes the gradient by 8%.", "By Löwdin's projections, Ga's p orbital along the axis of Vzz holds 0.95 electrons, and the two across it 0.95 each on average. These counts move charge from anions to cations, so they compare only between sites with like neighbours, and to about 0.03 electron. In our tests an imbalance of under 0.2 electron followed the gradient poorly.", "At Y1, Y2, Te1, Te2 and S, a coarser mesh of k-points may change the gradient by up to a quarter, or by 0.04 × 10²¹ V/m² where it is small."]}, "run_times": {"this_property": ["r²SCAN+rVV10 single point with electric field gradients, 2 runs (16 atoms): 15 s (8×8×8 k-mesh) and 18 s (6×6×6 k-mesh) on 16 vCPUs.", "r²SCAN+rVV10 single point (16 atoms, 8×8×8 k-mesh): 31 s on 16 vCPUs (Intel Xeon).", "Together these used 17 vCPU-minutes."]}}